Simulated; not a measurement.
{"formula": "KTlNiF6", "space_group": "P-31c", "property": "effective masses", "method": {"name": "r²SCAN+U without spin–orbit coupling or phonons, as the bare bands' conductivity masses, averaged over each edge's carriers at 300 K", "program": "The DFT code and BoltzTraP2 26.3.1"}, "notes": ["A carrier's mass is the harmonic mean over directions.", "The distance to the next band is the least at one k-point, among the states within 0.1 eV of the edge.", "A density-of-states mass is that of one band with both spins which would hold as many carriers.", "The moments are held in their order, which a real crystal may have lost at 300 K. Another order, even of nearly the same energy, can halve or double a heavy mass.", "Values are capped at 50 mₑ. A heavier mass is only rough, and the interpolation's noise can make it far too light.", "These masses can depend strongly on the U, and with the same U two codes differed by a quarter in one of our tests. Real carriers in such a crystal may hop as small polarons, which are left out.", "The remaining notes are on the crystal's structure and ground state.", "In our tests on five chlorides and bromides, the gap in r²SCAN with a U was up to 1.5 eV too narrow. We have tested no fluoride, whose gap may be several eV too narrow.", "r²SCAN+U can choose the wrong magnetic order, or give one to a crystal that really has none."], "caution": "Some of these results are doubtful; see the notes after them.", "values": {"electron_mass_mₑ": 0.96, "electron_masses_by_direction_mₑ": {"in the ab plane": 0.85, "along c": 1.3}, "electron_density_of_states_mass_mₑ": 0.66, "effective_density_of_conduction_states_at_300_K_per_cm3": 1.3e+19, "conduction_bottom_at": "Γ", "distance_to_the_next_conduction_band_of_its_spin_eV": 0.23, "distance_to_the_conduction_bottom_of_the_other_spin_eV": 0.05, "hole_mass_mₑ": "over 50", "hole_masses_by_direction_mₑ": {"in the ab plane": 36, "along c": "over 50"}, "hole_density_of_states_mass_mₑ": 31, "effective_density_of_valence_states_at_300_K_per_cm3": 4.3e+21, "valence_top_at": "M", "distance_to_the_next_valence_band_of_its_spin_eV": 0.0, "distance_to_the_valence_top_of_the_other_spin_eV": 0.12}, "structure": {"cell": {"a": 5.591, "c": 11.171}, "sites": [["K", "2b", 0, 0, 0], ["Tl", "2c", "1/3", "2/3", 0.25], ["Ni", "2d", "2/3", "1/3", 0.25], ["F", "12i", 0.0226, 0.3811, 0.6497]], "relaxed_in": "r²SCAN+U (U = 2.4 eV on Ni)", "starting_structure": "a calculated one from the Alexandria database"}, "ground_state": {"method": "r²SCAN+U", "program": "dft", "energy_above_hull_meV_per_atom": 38, "magnetic_order": "ferromagnetic", "kind_of_order_is_decided_in_this_method": false}, "notes_on_the_results": {"notes": ["Holes, whose edge lies at M: 36.2 mₑ in the ab plane and 220 along c, with a harmonic mean of 50. Their density-of-states mass, that of one band with both spins which would hold as many carriers as all their valleys do, is 30.7 mₑ. At the edge's own wavevector, the next band of its spin lies 0.01 eV lower. Among the states within 0.1 eV of the edge, that vertical distance falls to zero. The other spin's edge lies about 0.12 eV lower.", "HSE06 puts the valence top at L, so the holes' masses may differ from these.", "The remaining notes are on the crystal's structure and ground state.", "The magnetic order is undecided, since the lowest states are too close to rank with confidence."], "on_the_method": {"known_error": "We have no test on magnets or on bands as narrow as its holes', whose masses depend strongly on the functional and the U, and whose real carriers often hop as small polarons."}}, "run_times": {"this_property": ["r²SCAN+U single point with band energies, 6 runs (18 atoms, 196 k-points, spin-polarised): from 11 s (bands at 1 k-point) to 60 s (bands at 320 k-points) on 16 vCPUs, summing to 3.0 min.", "BoltzTraP2, band interpolation and Boltzmann transport (18 atoms, 14 bands, 141 irreducible k-points): 6 s on 4 vCPUs (AMD EPYC).", "Together these used 48 vCPU-minutes."]}}